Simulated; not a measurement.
{"material": "amorphous SiO₂/largely crystalline HfO₂ with an oxide layer of 50% Tb and 50% W", "family": "dipole layers between amorphous silica and largely crystalline hafnia", "design": {"dopant": "W", "codopant": "Tb", "share": 50}, "added_cations_1e14_per_cm2": {"Tb": 3.63, "W": 3.63}, "method": "Learned potentials made this structure. NEP89 quenched the two films, and PET-MAD relaxed them, and then, with every mass set to 25 u, melted the middle of the stack at 5000 K, held it at 3200 K for 4.5 ps, cooled it to 1400 K in 9 ps and then to 100 K, and relaxed it. r²SCAN in our DFT code at 500 eV (PAW, Γ point, dipole correction) then relaxed it for up to 12 steps, towards 0.12 eV/Å. Atoms tagged 0 stayed where the potentials put them, and those tagged 2 moved as one body. The undoped stacks' and crystalline oxides' values were calculated beforehand in our DFT code, with the same PAW files. A threshold shift is the vacuum step of a blank, which is the same stack with a layer of HfO₂, less this stack's. The learned potential is poor for open 4f shells, so it melted Y in place of Tb, and only the DFT relaxation tells the two apart. There Tb is trivalent, with its 4f electrons held in the core, so their levels are left out of the gap.", "check_against_measurements": "This method missed its check: for six elements, differences between mean shifts were 0.32 V off, where 0.25 was allowed and predicting no change gives 0.44. That supports a large change's direction, and not its size. The other quantities are unchecked. No measured shift was compared for Tb. No measured shift was compared for W.", "limits": "There is no silicon channel, gate metal or fixed charge, and the layer was put at the interface by hand. The potentials have no explicit long-range electrostatics. PET-MAD's energies favour large dipoles more than r²SCAN's do, so it probably exaggerates differences between layers. The slab's free faces can set its gap. The melt's height is fixed by an assumed volume for each oxide, which the added thickness mostly repeats.", "note": "This is one small glass. Its step scatters from glass to glass by 0.6 to 1.2 V, depending on the layer, so only the mean of many is a prediction. A state's shares are as our DFT code divides it among the atoms, and another division would give other shares.", "caution": "Some of these results are doubtful; see the notes after them.", "zero_of_the_shifts": "The blank only adds HfO₂ to HfO₂, which should shift nothing, yet its vacuum step lies 0.26 ± 0.05 V from that of the stack with no layer, for an unknown cause. So the zero of these shifts is unsure by about that much, and those from the blank were mostly more negative than the measured ones. This layer's mean shift is negative from the blank and positive from the stack with no layer, so the calculation doesn't show which way it moves a threshold.", "threshold_shift_of_all_cells_V": {"mean": -0.208, "standard_error": 0.063, "cells": 125, "mean_from_the_stack_with_no_layer": 0.048}, "r2SCAN": {"vacuum_step_hafnia_less_silica_eV": -1.692, "slab_gap_eV": 3.001, "highest_filled_state_shares": {"O": 0.93, "Si": 0.01, "Hf": 0.05, "W": 0.01, "Tb": 0.01}, "lowest_empty_state_shares": {"O": 0.41, "Si": 0.0, "Hf": 0.05, "W": 0.51, "Tb": 0.03}, "threshold_shift_V": -0.162, "largest_force_left_eV_per_angstrom": 0.058, "dopants": {"Tb": {"effective_coordination_number": 5.42, "oxygen_bond_angstrom": 2.265, "share_of_its_oxygens_on_Si": 0.24, "share_of_its_oxygens_on_Hf": 0.57}, "W": {"effective_coordination_number": 4.88, "oxygen_bond_angstrom": 1.857, "share_of_its_oxygens_on_Si": 0.1, "share_of_its_oxygens_on_Hf": 0.65}}, "Si_O_Si_bridges": 45, "oxygens_on_one_Si": 6, "O_O_bonds": 0}, "structure_from_the_learned_potentials": {"cell_angstrom": [10.5, 10.5, 30.0], "elements": "O O O O O O O O O O Si O O Si O Si O Si Si Si O O Si O Si Si O O O O O O O O O Si Si Si Si O O O O Si Si Si Si O O O O O O Si O Si Si Si O Si Si O O O Si O O O O O O O Hf O O Hf O O O Hf Hf O Hf O Hf Hf Hf Hf O Hf O O Hf O O O Hf Hf Hf O O O O O O O O O O O O Hf Hf O Hf Hf O O O Hf O O Hf O O O O O Hf O O O O O O Hf O O Hf O O O O Hf O O O O O O O O W O W O Tb W O Tb O O O W O O O Tb O Tb", "tags": "00000010100110011001011100111000000101111111001101010010101110101011111111121122221111221121212211222221111222121122121111112121212212212211222211111111111111111111111111", "positions_angstrom": [[5.554, 1.892, 6.245], [6.562, 4.452, 5.736], [10.26, 9.547, 7.682], [0.335, 1.472, 8.801], [4.855, 10.169, 7.609], [3.696, 0.195, 5.268], [9.73, 4.382, 11.322], [0.95, 10.071, 5.355], [8.568, 6.538, 15.903], [6.982, 8.707, 7.71], [5.445, 3.518, 6.539], [1.464, 7.341, 14.616], [4.207, 0.605, 11.629], [2.313, 3.588, 6.172], [0.058, 5.784, 7.948], [3.531, 7.271, 9.674], [5.492, 5.372, 12.775], [0.138, 5.9, 6.333], [1.889, 1.726, 8.404], [0.78, 8.786, 14.44], [4.656, 7.613, 8.514], [2.022, 7.169, 9.058], [1.41, 5.942, 13.78], [8.041, 3.647, 9.405], [2.177, 0.62, 5.729], [10.296, 10.442, 9.011], [7.285, 3.716, 11.907], [1.638, 1.165, 11.91], [9.175, 1.968, 11.123], [8.821, 9.131, 5.652], [3.919, 3.954, 6.081], [5.776, 3.847, 8.129], [0.394, 7.495, 5.983], [2.238, 0.575, 7.337], [6.264, 9.827, 5.469], [4.71, 9.509, 11.296], [7.304, 8.705, 6.097], [3.006, 1.687, 11.213], [0.803, 6.118, 9.362], [10.436, 6.05, 13.125], [8.804, 10.412, 9.674], [6.421, 5.542, 10.217], [3.542, 8.481, 10.792], [2.771, 4.831, 11.123], [7.601, 5.665, 6.179], [6.919, 4.729, 8.933], [8.568, 0.475, 11.203], [0.954, 9.651, 15.788], [7.612, 5.646, 7.801], [3.818, 5.824, 10.372], [9.173, 5.46, 5.732], [9.69, 10.302, 12.185], [2.057, 3.175, 7.72], [10.387, 9.056, 6.139], [0.799, 9.846, 10.213], [5.102, 0.3, 6.125], [6.727, 5.276, 11.821], [5.566, 8.991, 8.475], [2.43, 5.567, 12.548], [0.762, 10.276, 11.802], [8.543, 3.388, 10.919], [7.103, 7.134, 5.642], [8.044, 6.266, 12.072], [1.957, 2.213, 5.306], [9.598, 5.924, 11.75], [1.336, 4.87, 5.822], [5.728, 9.497, 10.014], [10.258, 6.73, 10.478], [3.254, 3.295, 11.501], [1.51, 4.818, 10.087], [2.916, 1.572, 9.615], [5.276, 9.09, 12.754], [7.459, 5.2, 16.963], [6.649, 7.38, 14.561], [2.944, 2.103, 19.343], [1.385, 7.273, 23.199], [6.431, 8.954, 19.186], [8.319, 1.82, 21.068], [8.385, 5.908, 24.675], [10.135, 4.608, 24.304], [4.888, 2.024, 23.202], [4.888, 5.905, 24.671], [6.497, 0.063, 20.559], [9.181, 0.972, 16.993], [2.894, 0.481, 20.541], [3.984, 1.537, 16.092], [6.633, 9.857, 24.301], [6.638, 4.612, 24.302], [8.39, 9.743, 20.618], [6.661, 3.071, 20.22], [6.634, 8.384, 22.909], [8.341, 7.162, 20.996], [1.384, 2.022, 23.203], [1.502, 6.95, 21.024], [1.384, 8.713, 24.724], [8.383, 0.655, 24.679], [8.457, 8.303, 19.085], [10.004, 0.508, 20.589], [10.133, 9.859, 24.302], [3.136, 3.134, 22.918], [10.135, 3.134, 22.916], [8.382, 8.714, 24.721], [4.889, 3.464, 24.728], [2.33, 9.891, 18.57], [8.298, 8.819, 17.061], [5.231, 4.589, 20.328], [6.944, 3.567, 18.265], [4.882, 0.655, 24.674], [10.135, 8.384, 22.912], [3.135, 8.386, 22.912], [5.038, 8.241, 16.6], [8.385, 7.272, 23.197], [3.269, 5.849, 20.49], [2.642, 4.578, 18.941], [4.884, 7.273, 23.197], [3.136, 4.608, 24.304], [1.272, 1.828, 21.177], [1.386, 5.904, 24.672], [1.344, 9.351, 13.021], [6.6, 6.108, 20.548], [4.509, 9.857, 20.388], [1.849, 4.838, 14.88], [1.298, 8.286, 19.497], [3.138, 7.411, 19.048], [8.386, 3.465, 24.728], [4.578, 0.342, 17.587], [10.132, 5.856, 22.716], [1.906, 1.71, 16.532], [8.385, 2.022, 23.204], [5.249, 1.779, 21.019], [1.384, 3.462, 24.732], [3.128, 0.606, 22.717], [3.827, 3.482, 16.484], [3.135, 5.857, 22.718], [10.131, 0.606, 22.719], [4.496, 9.074, 18.38], [4.885, 8.713, 24.725], [6.632, 0.607, 22.718], [0.682, 0.335, 17.379], [4.86, 7.033, 21.078], [1.382, 0.654, 24.676], [6.637, 5.857, 22.714], [6.638, 3.135, 22.915], [3.134, 9.86, 24.302], [4.578, 2.318, 14.269], [10.184, 9.631, 18.861], [3.994, 7.124, 14.407], [5.965, 5.101, 15.884], [7.136, 0.496, 11.848], [0.341, 1.618, 19.035], [4.312, 10.161, 14.897], [7.945, 4.538, 20.669], [8.143, 8.27, 15.358], [0.193, 4.063, 18.758], [7.728, 2.037, 17.241], [9.623, 8.596, 14.348], [9.96, 5.527, 20.518], [1.491, 3.202, 19.741], [6.501, 1.622, 16.066], [5.914, 0.74, 13.554], [8.561, 3.489, 16.471], [7.036, 9.704, 14.862], [7.054, 1.254, 18.93], [5.075, 8.42, 14.768], [1.455, 4.353, 21.132], [1.263, 9.768, 20.917], [10.196, 7.118, 19.001], [1.85, 3.953, 16.805], [7.321, 6.464, 18.628], [4.442, 4.592, 14.474]]}, "structure_after_r2SCAN": {"cell_angstrom": [10.5, 10.5, 30.0], "elements": "O O O O O O O O O O Si O O Si O Si O Si Si Si O O Si O Si Si O O O O O O O O O Si Si Si Si O O O O Si Si Si Si O O O O O O Si O Si Si Si O Si Si O O O Si O O O O O O O Hf O O Hf O O O Hf Hf O Hf O Hf Hf Hf Hf O Hf O O Hf O O O Hf Hf Hf O O O O O O O O O O O O Hf Hf O Hf Hf O O O Hf O O Hf O O O O O Hf O O O O O O Hf O O Hf O O O O Hf O O O O O O O O W O W O Tb W O Tb O O O W O O O Tb O Tb", "tags": "00000010100110011001011100111000000101111111001101010010101110101011111111121122221111221121212211222221111222121122121111112121212212212211222211111111111111111111111111", "positions_angstrom": [[5.554, 1.892, 6.245], [6.562, 4.452, 5.736], [10.26, 9.547, 7.682], [0.335, 1.472, 8.801], [4.855, 10.169, 7.609], [3.696, 0.195, 5.268], [9.732, 4.444, 11.244], [0.95, 10.071, 5.355], [8.535, 6.603, 15.704], [6.982, 8.707, 7.71], [5.445, 3.518, 6.539], [1.43, 7.36, 14.596], [4.23, 0.66, 11.588], [2.313, 3.588, 6.172], [0.058, 5.784, 7.948], [3.522, 7.309, 9.656], [5.507, 5.43, 12.733], [0.138, 5.9, 6.333], [1.889, 1.726, 8.404], [0.776, 8.805, 14.339], [4.656, 7.613, 8.514], [2.02, 7.212, 9.034], [1.416, 6.003, 13.697], [8.018, 3.626, 9.4], [2.177, 0.62, 5.729], [10.296, 10.442, 9.011], [7.327, 3.762, 11.922], [1.666, 1.191, 11.902], [9.221, 2.012, 11.12], [8.821, 9.131, 5.652], [3.919, 3.954, 6.081], [5.776, 3.847, 8.129], [0.394, 7.495, 5.983], [2.238, 0.575, 7.337], [6.264, 9.827, 5.469], [4.711, 9.569, 11.241], [7.304, 8.705, 6.097], [3.02, 1.736, 11.197], [0.809, 6.157, 9.337], [10.443, 6.08, 13.061], [8.814, 10.432, 9.673], [6.434, 5.556, 10.207], [3.539, 8.536, 10.758], [2.781, 4.878, 11.074], [7.601, 5.665, 6.179], [6.919, 4.729, 8.933], [8.601, 0.524, 11.185], [0.932, 9.703, 15.664], [7.612, 5.646, 7.801], [3.834, 5.861, 10.333], [9.173, 5.46, 5.732], [9.728, 10.357, 12.163], [2.057, 3.175, 7.72], [10.387, 9.056, 6.139], [0.822, 9.852, 10.189], [5.102, 0.3, 6.125], [6.754, 5.316, 11.804], [5.566, 8.991, 8.475], [2.452, 5.657, 12.477], [0.793, 10.304, 11.762], [8.558, 3.414, 10.903], [7.103, 7.134, 5.642], [8.056, 6.322, 12.04], [1.957, 2.213, 5.306], [9.6, 5.977, 11.69], [1.336, 4.87, 5.822], [5.749, 9.524, 9.994], [10.271, 6.797, 10.442], [3.251, 3.348, 11.478], [1.515, 4.858, 10.058], [2.923, 1.592, 9.607], [5.306, 9.152, 12.68], [7.394, 5.309, 16.762], [6.627, 7.474, 14.406], [2.913, 2.232, 19.126], [1.375, 7.386, 22.991], [6.419, 9.047, 19.003], [8.313, 1.934, 20.86], [8.375, 6.02, 24.466], [10.125, 4.72, 24.095], [4.877, 2.136, 22.994], [4.877, 6.017, 24.463], [6.481, 0.168, 20.356], [9.157, 1.103, 16.793], [2.877, 0.58, 20.312], [3.915, 1.601, 15.945], [6.623, 9.969, 24.093], [6.628, 4.724, 24.094], [8.371, 9.857, 20.426], [6.647, 3.184, 20.017], [6.624, 8.497, 22.701], [8.326, 7.278, 20.797], [1.374, 2.135, 22.995], [1.489, 7.055, 20.82], [1.374, 8.826, 24.516], [8.373, 0.767, 24.47], [8.444, 8.416, 18.893], [9.979, 0.613, 20.393], [10.123, 9.971, 24.094], [3.126, 3.246, 22.709], [10.125, 3.247, 22.707], [8.372, 8.826, 24.513], [4.878, 3.577, 24.52], [2.307, 10.016, 18.393], [8.335, 8.897, 16.881], [5.218, 4.71, 20.114], [6.961, 3.668, 18.071], [4.872, 0.767, 24.465], [10.125, 8.496, 22.704], [3.125, 8.498, 22.703], [5.036, 8.31, 16.458], [8.374, 7.385, 22.988], [3.27, 5.972, 20.291], [2.622, 4.696, 18.786], [4.874, 7.385, 22.989], [3.126, 4.72, 24.096], [1.271, 1.929, 20.974], [1.376, 6.016, 24.464], [1.387, 9.333, 12.934], [6.592, 6.224, 20.341], [4.494, 9.965, 20.214], [1.876, 4.868, 14.749], [1.285, 8.391, 19.305], [3.119, 7.522, 18.852], [8.376, 3.578, 24.52], [4.554, 0.43, 17.443], [10.122, 5.968, 22.508], [1.854, 1.783, 16.34], [8.375, 2.134, 22.995], [5.236, 1.894, 20.813], [1.374, 3.574, 24.523], [3.117, 0.719, 22.509], [3.805, 3.524, 16.4], [3.125, 5.97, 22.509], [10.121, 0.718, 22.51], [4.488, 9.156, 18.203], [4.874, 8.825, 24.517], [6.622, 0.719, 22.509], [0.64, 0.427, 17.202], [4.85, 7.158, 20.869], [1.372, 0.766, 24.468], [6.627, 5.969, 22.506], [6.628, 3.248, 22.706], [3.123, 9.972, 24.094], [4.475, 2.401, 14.136], [10.161, 9.75, 18.681], [3.93, 7.243, 14.242], [5.823, 5.265, 15.816], [7.156, 0.56, 11.782], [0.316, 1.735, 18.854], [4.324, 10.243, 14.776], [7.921, 4.65, 20.477], [8.143, 8.35, 15.182], [0.176, 4.172, 18.573], [7.685, 2.137, 17.021], [9.633, 8.631, 14.177], [9.937, 5.639, 20.305], [1.469, 3.311, 19.569], [6.446, 1.685, 15.861], [5.928, 0.866, 13.485], [8.442, 3.585, 16.184], [7.078, 9.796, 14.715], [7.031, 1.359, 18.721], [5.055, 8.489, 14.619], [1.413, 4.445, 20.971], [1.25, 9.872, 20.726], [10.188, 7.234, 18.798], [1.804, 4.01, 16.676], [7.335, 6.565, 18.434], [4.352, 4.651, 14.362]]}, "notes_on_the_results": {"known_limit": "Where our DFT code holds a lanthanide's 4f shell in the core, it uses pslibrary's PAW files with an added f projector. That projector was set by agreement with VASP, so a repeat in VASP isn't wholly independent. "}, "run_times": ["melt and quench of 2 cells with the learned potential PET-MAD, 64 runs (170 atoms): 2,822 to 5,839 s each on 4 vCPUs (AMD EPYC, Intel Xeon).", "r²SCAN relaxation in our DFT code, 128 runs (170 atoms): 163 to 1,241 s each on 16 vCPUs (AMD EPYC, Intel Xeon).", "HSE06 single point in our DFT code, 3 runs (170 atoms): 606 to 1,069 s each on 16 vCPUs (AMD EPYC, Intel Xeon)."]}